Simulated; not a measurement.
{"formula": "RuAl6", "space_group": "Cmcm", "property": "surface energy and work function", "of": {"face": "(0 0 1)", "terminations": ["2 Al, with Al at 0.88 Å beneath it as cut", "Al, with RuAl2 at 1.35 Å beneath it as cut"]}, "method": {"name": "r²SCAN on a slab", "program": "dft", "known_error": "In our r²SCAN tests, work functions were 0.2 eV too low on average and up to 0.7 (37 faces of 16 crystals), and five elements' mean surface energies within 21% of measurement; compounds' are untested."}, "notes": ["The surface stress is rough: in our test on one face of a metal, it went from 0.8 to 1.9 N/m with the mesh and the thickness.", "The cut breaks 37.1 Al–Al (2.56 to 2.96 Å) and 8.2 Ru–Al (2.62 Å) bonds per nm², for the two new faces together.", "The slab's two sides differ, so its energy and stress are their means, and any pair of numbers is in the order of the terminations.", "The slab is bare and stoichiometric. A learned potential (PET-OMat) chose its cut and starting positions, from which r²SCAN relaxed it, with its middle held. A reconstruction may have been missed, and no other thickness was tried."], "values": {"mean_surface_energy_J_per_m2": 1.31, "work_function_eV": [4.58, 4.36], "mean_tensile_surface_stress_averaged_over_directions_N_per_m": 2.2, "outer_atoms_move_out_from_slab_middle_A": [{"Al": 0.01}, {"Al": -0.12}]}, "structure": {"cell": {"a": 7.465, "b": 6.505, "c": 8.945}, "sites": [["Ru", "4c", 0, 0.0349, 0.25], ["Al", "8e", 0.1806, 0, 0], ["Al", "8f", 0, 0.3577, 0.0988], ["Al", "8g", 0.1805, 0.7007, 0.25]], "relaxed_in": "r²SCAN", "starting_structure": "a calculated one from the Materials Project", "slab": {"atoms": 28, "thickness_A": 17.9, "surface_cell": {"a": 4.95, "b": 4.95, "gamma": 97.9}}}, "ground_state": {"method": "r²SCAN", "program": "dft", "energy_above_hull_meV_per_atom": 0, "magnetic_order": "none"}, "notes_on_the_results": {"notes": ["Another cut of this face gives 1.36 J/m², as the mean of its two sides.", "Another cut of this face gives 1.38 J/m²."]}, "run_times": {"this_property": ["The learned potential PET-OMat, screening and relaxations of candidate slabs, 3 runs (at most 112 atoms): from 60 s (1 face) to 4.3 min (13 faces) on 16 vCPUs (Intel Xeon), summing to 6.5 min.", "r²SCAN relaxation in a fixed cell, 6 runs (cell with vacuum): from 1.8 min (28 atoms, 64 k-points, 3 steps) to 10 min (56 atoms, 30 k-points, 5 steps) on 16 vCPUs, summing to 32 min.", "r²SCAN single point, 11 runs: from 15 s (14 atoms, 968 k-points) to 1.9 min (56 atoms, 72 k-points, cell with vacuum) on 16 vCPUs, summing to 9.1 min.", "Together these used 13 vCPU-hours.", "These runs were for 6 cuts of its faces together."]}}